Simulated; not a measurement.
{"formula": "Zn2Sn2AsP3", "space_group": "C2", "property": "point defect", "of": {"defect": "P on As's site"}, "method": {"name": "r²SCAN supercell at one k-point, searched from several starting structures in PBEsol, corrected for its size, and set against HSE06's band edges", "program": "VASP 6.6.1, with our DFT code for the band edges and the permittivity, and pydefect 0.10.1 for the correction"}, "notes": ["Charges from +2 to −2 were calculated, in a supercell of 48 atoms whose images lie 10.7 Å apart. There, at one mean-value k-point, away from Γ, VASP relaxed 16 defect structures with PBEsol, and then, with r²SCAN, the best at each charge that the defect held. A relaxation stops, often at its first step in the second functional, once it is predicted to gain under 4 meV more in the first or 8 meV in the second, and that gain is counted. One that runs out of steps may have up to 50 meV left. The size correction (after Kumagai and Oba) uses a static permittivity of 13.2 to 13.7 by axis.", "An electron that might trap itself beside it wasn't sought. Only the nearest neighbours are listed, so longer bonds may be left out."], "caution": "Some of these results are doubtful; see the notes after them.", "values": {"host_band_gap_eV": 1.39, "stable_charges": [0], "transition_levels": [], "formation_energy_with_fermi_level_at_valence_band_top_eV": {"0": -0.04}, "formation_energy_with_fermi_level_in_mid_gap_eV": -0.04, "growth_for_these_energies": {"favours_the_defect": "most", "chemical_potentials_from_elements_at_0_K_eV": {"P": -0.08, "As": -0.05}, "in_equilibrium_with": ["solid ZnSnAs₂ from the Materials Project", "solid ZnSnP₂ from the Materials Project"]}}, "structure": {"cell": {"a": 12.781, "b": 5.695, "c": 5.71, "beta": 116.55}, "sites": [["Zn", "4c", 0.1293, 0, 0.8695], ["Sn", "4c", 0.1256, 0.512, 0.379], ["As", "2a", 0, 0.229, 0], ["P", "2b", 0, 0.7797, 0.5], ["P", "4c", 0.2501, 0.2582, 0.7693]], "relaxed_in": "r²SCAN", "starting_structure": "a calculated one from the Open Quantum Materials Database"}, "ground_state": {"method": "r²SCAN", "program": "our DFT code", "energy_above_hull_meV_per_atom": 3, "magnetic_order": "none"}, "notes_on_the_results": {"notes": ["Aligned by the mean electrostatic potential, HSE06's valence-band top lies 0.24 eV below r²SCAN's, and its conduction-band bottom 0.16 eV above r²SCAN's, whose gap is 0.99 eV with the supercell's settings. These values leave out spin–orbit coupling, which narrows the ground state's gap by 0.04 eV. Unless it is said below, a deep level stays put while those edges move, so its depth changes by that edge's shift.", "The defect is neutral at every Fermi level, with no level in the gap.", "At a charge of 0, it has 2 Zn at 2.39 Å and 2 Sn at 2.53 Å, where As had 2 Zn at 2.47 Å and 2 Sn at 2.60 Å.", "These energies put the crystal 3 meV per atom above its competing phases of other formulas, which is within the functional's error, so it is taken as level with them, which narrows the chemical potentials' range or fixes them.", "With the Fermi level at the valence-band top, the formation energy is 1.97 eV at a charge of +2 and 4.40 eV at −2. By these runs those charges are never stable, and in a larger cell the defect may not keep them.", "When neutral it costs about nothing, so it mixes freely with the host.", "The remaining notes are on the crystal's structure and ground state.", "At its size, the gap in r²SCAN is typically 20 to 40% too narrow, by our tests, and can be under half the real one."], "on_the_method": {"known_error": "This sort of defect wasn't checked systematically, but donors' levels deeper than 0.1 eV were 0.4 eV from measured ones on average, and anion vacancies' 0.6 eV; formation energies were 0.5 eV off for Schottky and Frenkel pairs, nearly all in halides, and a like calculation of neutral oxygen vacancies was 0.8 eV off."}}, "run_times": {"this_property": ["Our DFT code, r²SCAN single point (8 atoms, 48 k-points): 13 s on 4 vCPUs (Intel Xeon Platinum 8488C).", "Our DFT code, HSE06 single point with band energies (8 atoms, 75 k-points, bands at 3 k-points): 86 s on 16 vCPUs (Intel Xeon).", "Our DFT code, r²SCAN single point with band energies (8 atoms, 5×5×5 k-mesh, bands at 4 k-points): 14 s on 4 vCPUs (Intel Xeon).", "Our DFT code, r²SCAN DFPT Γ-point phonons, permittivity and Born charges with their ground state (8 atoms, 128 k-points, 9×9×9 k-mesh for the density and further k-points of its own for the field's response): 2.2 min on 16 vCPUs (AMD EPYC).", "pydefect, finite-size charge corrections, 15 runs: 2 s each on 4 vCPUs (AMD EPYC), summing to 30 s.", "Its runs, timed or not, include those on the perfect crystal, and any on an element, but not those behind its hull of competing phases."]}}